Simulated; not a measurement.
{"reaction": "B(iBu)3 → B(iBu)2 + iBu", "what": "Loss of iBu from triisobutylborane as a radical, in the gas", "ligands": {"iBu": "isobutyl"}, "about": "Each species is calculated as one uncharged molecule in vacuum, in its lowest form found, whatever its form in a real solid, liquid or vapour. Molecules are chosen to fill series, and some have never been made.", "series": ["Loss of iBu from M(iBu)3 as a radical, in the gas", "Loss of X from BX3 as a radical, in the gas", "Loss of iBu from B(iBu)Z2 as a radical, in the gas"], "method": {"program": "The DFT code, in Gaussian basis sets, with all electrons and scalar relativity (X2C).", "structures": "Shapes, conformers and spins were searched with the learned potential OrbMol-v2. The lowest few of each spin were then relaxed in PBE0-D3(BJ), which also gave the harmonic vibrations. That used x2c-TZVPPall on C and H, and the energies' basis on other atoms.", "energies": "Single points on those structures, each with a search for lower electronic states, in x2c-TZVPPall (quadruple zeta from K on) with added diffuse functions, and with no counterpoise correction. Open shells are unrestricted, and so is a singlet where that lowers it. Each species has the spin that is lowest in ωB97M-V, which is the main method. ωB97M(2) is a double hybrid.", "CCSD(T)": "On restricted Hartree–Fock orbitals, in x2c-TZVPPall, plus MP2's change on going to x2c-QZVPPall with added diffuse functions. Hf to Hg instead have cc-pwCVTZ-PP and cc-pwCVQZ-PP, with core potentials. The valence is correlated, with any shells just under it, and the rest is frozen. It isn't extrapolated to a complete basis.", "thermal_terms": "An ideal gas at 1 bar, of rigid rotors with PBE0-D3(BJ)'s unscaled harmonic vibrations. The entropy of modes under about 100 cm⁻¹ is damped by Grimme's formula. Only one conformer counts, so entropies and free energies of floppy molecules are rough. All the methods share these terms, and the spin–orbit shift.", "charges_and_bond_orders": "Intrinsic charges and spin populations come from the DFT code's own form of intrinsic atomic orbitals, and bond orders are Wiberg–Mayer indices in similar orbitals.", "spin_orbit_coupling": "Only degenerate radicals' first-order lowering is counted, from their PBE0 orbitals, or for a free atom from the DFT code's built-in PBE atom."}, "check_against_measurements": "This reaction counts as unchecked, as the check had too few cases like it. On 36 measured main-group bond enthalpies (nearly all to H, halogens or alkyls, and none of them to Ga or In), ωB97M-V is off by a mean of 10 kJ/mol (3.1%), and passes the marks that were set beforehand.", "check_of_the_search": "Of 139 random reactions that were searched again, with 2.5 times the effort and other random starts, 0 of 263 species and 2 of 32 saddles came out over 4 kJ/mol lower. The largest fall in a barrier was 41 kJ/mol (13%). The reaction enthalpies moved by a mean of 0.1 kJ/mol (0.04%). That leaves out 1 whose repeat hadn't ended.", "products_less_reactants": {"enthalpy_at_298_K_kJ_per_mol": {"ωB97M-V": 424.7, "PBE0-D3(BJ)": 399.2, "r²SCAN-D4": 378.7, "ωB97M(2)": 421.4, "CCSD(T)": 415.6}, "agreement": "The 5 values agree on its sign. They span 46 kJ/mol, or 11% of ωB97M-V's.", "its_parts_kJ_per_mol": {"ωB97M-V electronic energy": 443.2, "spin–orbit shift": 0.0, "PBE0-D3(BJ) zero-point energy": -22.3, "heating to 298 K": 3.8}, "PBE0-D3(BJ)_entropy_at_298_K_J_per_mol_K": 221, "ωB97M-V_Gibbs_energy_at_1_bar_kJ_per_mol": {"298 K": 359, "500 K": 312, "700 K": 265}, "D3(BJ)_dispersion's_part_of_PBE0's_value_kJ_per_mol": 22.4}, "the_broken_bond_in_PBE0-D3(BJ)": {"ligand": "iBu", "distances_Å": {"B–C": 1.576}, "bond_order": 1.01, "relaxed_force_constant_N_per_m": 345, "ligand's_intrinsic_charge_e": -0.12, "ligand's_Bader_charge_e": -0.66, "electronic_energy_to_part_the_unrelaxed_fragments_kJ_per_mol": 472, "their_relaxation_afterwards_kJ_per_mol": {"the rest": -11, "the ligand": -43}}, "ceilings_on_the_rate": {"method": "A rough ceiling, as no path was searched: the equilibrium constant, times the rate at which the two products would rejoin if every collision of hard spheres 5 Å across did so, and at most kT/h. A barrier to rejoining, a change of spin or the need to line up makes the real rate lower, perhaps by powers of ten. It's the forward rate alone, in the high-pressure limit, so a small molecule at a reactor's pressure can be far slower, and a surface far faster. The rates aren't checked against measurements, and an error of 10 kJ/mol changes one 8-fold at 300 °C. The methods share their entropies, whose error can be tenfold too, and isn't in the spread.", "200 °C": {"log10_of_the_rate_per_s": {"ωB97M-V": -25.4, "PBE0-D3(BJ)": -22.5, "r²SCAN-D4": -20.3, "ωB97M(2)": -25.0, "CCSD(T)": -24.4}, "spread_across_methods_in_powers_of_ten": 5.1, "in_ωB97M-V": {"set_by": "the products' parting", "ΔH_kJ_per_mol": 425, "log10_of_the_prefactor_of_exp(−ΔH/RT)_per_s": 21.6}}, "300 °C": {"log10_of_the_rate_per_s": {"ωB97M-V": -17.1, "PBE0-D3(BJ)": -14.8, "r²SCAN-D4": -12.9, "ωB97M(2)": -16.8, "CCSD(T)": -16.3}, "spread_across_methods_in_powers_of_ten": 4.2, "in_ωB97M-V": {"set_by": "the products' parting", "ΔH_kJ_per_mol": 425, "log10_of_the_prefactor_of_exp(−ΔH/RT)_per_s": 21.6}}, "400 °C": {"log10_of_the_rate_per_s": {"ωB97M-V": -11.3, "PBE0-D3(BJ)": -9.4, "r²SCAN-D4": -7.8, "ωB97M(2)": -11.1, "CCSD(T)": -10.6}, "spread_across_methods_in_powers_of_ten": 3.6, "in_ωB97M-V": {"set_by": "the products' parting", "ΔH_kJ_per_mol": 424, "log10_of_the_prefactor_of_exp(−ΔH/RT)_per_s": 21.6}}}, "species": [{"species": "B(iBu)3", "name": "triisobutylborane", "formula": "C12H27B", "spin": "singlet", "starts_relaxed": {"by the learned potential": 48, "by DFT, until clearly higher": 2}, "in_PBE0-D3(BJ)": {"bonds_to_the_centre": [{"ligand": "iBu", "count": 3, "distances_Å": {"B–C": 1.576}, "bond_order": 1.01, "relaxed_force_constant_N_per_m": 345, "ligand's_intrinsic_charge_e": -0.12}], "angles_degrees": {"C–B–C": [120]}, "centre's_charge_e": {"intrinsic": 0.35, "Bader": 1.98}, "dipole_moment_D": 0.45, "highest_filled_level_eV": -7.8, "orbital_gap_eV": 7.36, "zero_point_energy_kJ_per_mol": 970.2, "entropy_at_298_K_J_per_mol_K": 545, "strongest_harmonic_infrared_bands_[cm⁻¹,km/mol]": [[1303, 109], [1379, 99], [3032, 146], [3106, 201], [3114, 225]], "atoms_Å": "B 0.000 0.000 0.000; C -2.514 3.025 -0.627; C -1.152 2.355 -0.519; C -0.299 2.678 -1.738; C -1.285 0.843 -0.349; H -2.420 4.108 -0.743; H -3.123 2.832 0.259; H -3.061 2.644 -1.494; H -0.650 2.762 0.366; H -0.172 3.755 -1.866; H 0.695 2.229 -1.663; H -0.771 2.288 -2.645; H -1.965 0.634 0.495; H -1.812 0.435 -1.219; C -0.180 -1.544 -2.805; C -0.763 -2.075 -1.502; C -0.801 -3.596 -1.514; C 0.031 -1.545 -0.311; H -0.173 -0.451 -2.826; H -0.747 -1.892 -3.671; H 0.853 -1.884 -2.925; H -1.795 -1.716 -1.420; H -1.252 -3.989 -0.600; H 0.211 -4.004 -1.587; H -1.374 -3.976 -2.364; H -0.362 -1.999 0.615; H 1.058 -1.923 -0.374; C 3.468 0.649 1.848; C 2.553 0.048 0.792; C 3.143 0.238 -0.598; C 1.151 0.649 0.860; H 4.470 0.216 1.804; H 3.074 0.486 2.854; H 3.566 1.729 1.702; H 2.480 -1.028 0.987; H 2.513 -0.213 -1.369; H 4.138 -0.204 -0.677; H 3.235 1.304 -0.829; H 0.773 0.567 1.894; H 1.220 1.730 0.689"}}, {"species": "B(iBu)2", "name": "diisobutylboron", "formula": "C8H18B", "spin": "doublet", "⟨S²⟩_in_ωB97M-V": 0.751, "starts_relaxed": {"by the learned potential": 32, "by DFT, until clearly higher": 3}, "in_PBE0-D3(BJ)": {"bonds_to_the_centre": [{"ligand": "iBu", "count": 2, "distances_Å": {"B–C": 1.544}, "bond_order": 1.08, "relaxed_force_constant_N_per_m": 374, "ligand's_intrinsic_charge_e": -0.11}], "angles_degrees": {"C–B–C": [130]}, "centre's_charge_e": {"intrinsic": 0.22, "Bader": 1.38}, "centre's_intrinsic_spin_population": 0.9, "dipole_moment_D": 0.79, "highest_filled_level_eV": -4.94, "orbital_gap_eV": 3.95, "zero_point_energy_kJ_per_mol": 641.7, "entropy_at_298_K_J_per_mol_K": 452, "strongest_harmonic_infrared_bands_[cm⁻¹,km/mol]": [[1368, 71], [3030, 73], [3037, 57], [3104, 120], [3115, 143]], "atoms_Å": "B 0.000 0.000 0.000; C -2.619 -1.752 -0.296; C -1.761 -1.720 0.959; C -1.859 -3.032 1.722; C -0.312 -1.386 0.603; H -3.664 -1.961 -0.062; H -2.574 -0.795 -0.823; H -2.269 -2.530 -0.982; H -2.135 -0.916 1.603; H -1.270 -3.003 2.642; H -1.484 -3.861 1.114; H -2.893 -3.260 1.991; H 0.112 -2.185 -0.027; H 0.309 -1.401 1.516; C 2.625 2.274 -1.885; C 1.501 1.977 -0.904; C 1.806 2.555 0.469; C 1.233 0.476 -0.799; H 2.397 1.889 -2.881; H 2.804 3.349 -1.972; H 3.558 1.809 -1.555; H 0.584 2.450 -1.274; H 1.973 3.633 0.421; H 0.980 2.371 1.161; H 2.706 2.097 0.889; H 2.141 -0.044 -0.452; H 1.048 0.059 -1.805"}}, {"species": "iBu", "name": "isobutyl radical", "formula": "C4H9", "smiles": "[CH2]C(C)C", "spin": "doublet", "⟨S²⟩_in_ωB97M-V": 0.753}], "run_times": ["search over shapes, conformers and spins, with the learned potential OrbMol-v2, 3 runs (13 to 40 atoms): 25 to 230 s each on 4 vCPUs (AMD EPYC).", "PBE0-D3(BJ) relaxations and vibrations, in the DFT code (40 atoms): 255 s on 16 vCPUs (AMD EPYC).", "single points in four functionals, with PBE0's charges and bond orders, in the DFT code (40 atoms): 229 s on 16 vCPUs (AMD EPYC).", "PBE0-D3(BJ) relaxations and vibrations, in the DFT code (27 atoms): 285 s on 8 vCPUs (AMD EPYC).", "single points in four functionals, with PBE0's charges and bond orders, in the DFT code (27 atoms): 197 s on 8 vCPUs (AMD EPYC).", "PBE0-D3(BJ) relaxations and vibrations, in the DFT code (13 atoms): 43 s on 4 vCPUs (AMD EPYC).", "single points in four functionals, with PBE0's charges and bond orders, in the DFT code (13 atoms): 35 s on 4 vCPUs (AMD EPYC).", "CCSD(T) in a triple-zeta basis, and MP2 in a quadruple-zeta one, in the DFT code, 2 runs (27 to 40 atoms): 58 to 67 s each on one H200.", "CCSD(T) in a triple-zeta basis, and MP2 in a quadruple-zeta one, in the DFT code (13 atoms): 80 s on 8 vCPUs (AMD EPYC).", "PBE0-D3(BJ) single points of the two unrelaxed fragments, in the DFT code (27 atoms): 14 s on 8 vCPUs (AMD EPYC)."]}